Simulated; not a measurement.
{"formula": "Y3Ag3Ga8", "space_group": "Immm", "property": "pair of antisites", "of": {"defect": "Ag and Ga on each other's sites", "charge": 0}, "method": {"name": "r²SCAN supercell, relaxed in a fixed cell", "program": "dft", "known_error": "It wasn't checked against measurement; in our tests larger cells changed it by up to 0.52 eV, and may change it by more where the two atoms aren't neighbours or leave their sites."}, "notes": ["Two nearby atoms of unlike elements, from among Ag, Ga and Y, were exchanged in a supercell of 56 atoms that repeats every 10.3 Å, and all atoms were relaxed in the fixed cell.", "An element's sites are numbered in the order in which the structure lists them."], "values": {"energy_to_exchange_two_nearby_atoms_eV": 0.23}, "structure": {"cell": {"a": 4.278, "b": 9.511, "c": 12.927}, "sites": [["Y", "2a", 0, 0, 0], ["Y", "4i", 0, 0, 0.3011], ["Ag", "2d", 0.5, 0, 0.5], ["Ag", "4h", 0, 0.1977, 0.5], ["Ga", "8l", 0, 0.2808, 0.143], ["Ga", "8l", 0, 0.3692, 0.3407]], "relaxed_in": "r²SCAN", "starting_structure": "a calculated one from the Materials Project"}, "ground_state": {"method": "r²SCAN", "program": "dft", "energy_above_hull_meV_per_atom": 1, "magnetic_order": "none"}, "notes_on_the_results": {"notes": ["The cheapest pair that stays exchanged is Ag1–Ga1 (2.79 Å), whose exchange takes 0.23 eV.", "The mean distance to the atoms that were nearest to each site goes from 2.82 to 2.82 Å with Ga on Ag1's site (5 Ag and 3 Ga) and from 2.72 to 2.72 Å with Ag on Ga1's site (4 Ga and 2 Ag, which end at 2.57 to 2.88 Å).", "A learned potential (PET-OMat) gave DFT its first guesses, and found no other low minimum by pushing the atoms around this pair, leaving aside any in which it goes back. Also relaxed: Ag1–Ga2 (4.60 Å), 0.12 eV higher; Ag2–Ga2 (2.63 Å), 0.13 eV higher; Ag1–Ga2 (4.58 Å), 0.18 eV higher; Ag2–Ga1 (2.83 Å), 0.24 eV higher; Ga2–Y1 (5.63 Å), 4.15 eV higher. Part of that comparison is only on the relaxation's coarser k-points. Ga2–Y1 (3.22 Å) doesn't count, since on relaxing one of the two atoms goes back to its own site. Further pairs were relaxed only with that potential, which puts Ag2–Y2 (3.19 Å), Ag1–Y2 (3.35 Å), Ga1–Y2 (3.07 Å) and 5 more higher, though it can misrank them."]}, "run_times": {"this_property": ["The learned potential PET-OMat, relaxations of a supercell with an antisite pair, 2 runs (56 atoms): 31 s (14 defect positions) and 46 s (1 defect position) on 16 vCPUs (AMD EPYC).", "r²SCAN relaxation in a fixed cell, 9 runs (56 atoms, 18 k-points): from 48 s (4 steps) to 4.2 min (15 steps) on 16 vCPUs (Intel Xeon), summing to 18 min.", "r²SCAN single point, 19 runs: from 36 s (14 atoms, 576 k-points) to 12 min (56 atoms, 144 k-points) on 16 vCPUs, summing to 79 min.", "r²SCAN single point (14 atoms, 72 k-points): 30 s on 4 vCPUs (Intel Xeon).", "Together these used 26 vCPU-hours.", "Its runs, timed or not, include those on the perfect crystal."]}}